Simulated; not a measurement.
{"formula": "MgHgS2", "space_group": "I-42d", "property": "relaxed structure and formation energy", "method": {"name": "r²SCAN", "program": "dft", "known_error": "On compounds other than oxides and halides in our tests, it missed measured formation enthalpies by 0.06 eV per atom and volumes by 1.6% on average. Its competing phases and elements may have used any of our builds. Put on one zero, their energies agreed within 0.13 meV per atom in nine of ten, but about one magnetic run in fifty ended in another state."}, "notes": ["A learned potential took the relaxation's first steps, and DFT finished it. No distortion of lower symmetry was looked for, except any that an order of spins or orbitals brings, so the crystal may be unstable against one.", "The values with spin–orbit coupling rest on a further run, with no atom moved. All the others leave it out.", "The hull is built from a list of measured and predicted phases of these elements, in the same method. Most of those were relaxed by a learned potential and then loosely by DFT, which in a few left the potential's cell as it was.", "The formation energy is relative to hcp Mg, solid Hg and orthorhombic S₈.", "The gap in r²SCAN is typically 20 to 30% too narrow, by our tests."], "structure": {"cell": {"a": 5.772, "c": 11.639}, "sites": [["Mg", "4a", 0, 0, 0], ["Hg", "4b", 0, 0, 0.5], ["S", "8d", 0.2316, 0.25, 0.125]], "relaxed_in": "r²SCAN", "before_relaxation": {"source": "a calculated one from the Alexandria database", "space_group": "I-42d", "cell": {"a": 5.831, "c": 11.74}, "sites": [["Mg", "4a", 0, 0, 0], ["Hg", "4b", 0, 0, 0.5], ["S", "8d", 0.2306, 0.25, 0.125]]}}, "values": {"formation_energy_eV_per_atom": -0.923, "energy_above_hull_meV_per_atom": 36, "cohesive_energy_eV_per_atom": 2.94, "band_gap_eV": 1.7, "gap_is_direct": true, "least_direct_gap_eV": 1.7, "density_g_per_cm3": 4.95, "volume_Å3_per_atom": 24.23, "magnetic_order": "none", "formation_energy_with_spin_orbit_eV_per_atom": -0.93, "band_gap_with_spin_orbit_eV": 1.68, "least_direct_gap_with_spin_orbit_eV": 1.68, "dimensions_of_bonding": 3, "is_polar": false, "nearest_neighbours_Å": {"Mg–S": 2.45, "Hg–S": 2.57}, "neighbours": {"Mg": "4 S at 2.45 Å [MgS₄ tetrahedron]", "Hg": "4 S at 2.57 Å [HgS₄ tetrahedron]", "S": "2 Mg at 2.45 Å and 2 Hg at 2.57 Å"}, "lowest_mixture_of_other_formulas": [{"formula": "HgS", "space_group": "P3_221", "share_of_atoms": 0.5, "formation_energy_eV_per_atom": -0.24, "structure_is_from": "the Materials Project"}, {"formula": "MgS", "space_group": "Fm-3m", "share_of_atoms": 0.5, "formation_energy_eV_per_atom": -1.677, "structure_is_from": "the Materials Project"}], "energy_above_that_mixture_meV_per_atom": 36}, "notes_on_the_results": {"notes": ["Through its 4 S, Mg shares corners with 4 Mg (Mg–S–Mg 114°) and 8 Hg. Through its 4 S, Hg shares corners with 8 Mg and 4 Hg (Hg–S–Hg 106°).", "Another structure of this formula, one from Alexandria in space group Pna2_1, lies 1 meV per atom below the crystal, which counts as a tie, and has nearly the same volume.", "No moments survive from a start with parallel spins.", "The band gap is direct, at Γ."]}, "run_times": {"relaxation_and_ground_state": ["The learned potential PET-MAD, first guess at the structure, which DFT may not use (8 atoms): 12 s on 4 vCPUs (AMD EPYC).", "r²SCAN single point, 3 runs (8 atoms): from 5 s (32 k-points) to 16 s (200 k-points) on 4 vCPUs (AMD EPYC), summing to 31 s.", "r²SCAN relaxation (8 atoms, 75 k-points, 5 steps): 11 s on 4 vCPUs (AMD EPYC).", "r²SCAN single point with band energies, 2 runs (8 atoms, 75 k-points): 7 s (bands at 3 k-points) and 13 s (bands at 49 k-points) on 4 vCPUs (AMD EPYC).", "r²SCAN+SOC single point with band energies (8 atoms, 32 k-points, bands at 8 k-points): 13 s on 4 vCPUs (AMD EPYC).", "Together these used 5.8 vCPU-minutes."]}}